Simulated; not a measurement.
{"property": "core-level binding energies and their shifts (XPS)", "surface": "Ru(0001), with a quarter layer of O in hcp hollows (2×2)", "species": "NF3 (nitrogen trifluoride), after a reaction on the surface. It is split into FN (bonded to the surface's Ru) and 2 × F (bonded to the surface's Ru). Within the adsorbate 2 F–N bonds opened.", "structure_from": "r²SCAN+rVV10 in our DFT code relaxed it, after a search with a learned potential. That search was for the whole adsorbate and met this product on the way, so other products may lie lower, and the barrier to it wasn't calculated. In that functional it lies at -5.64 eV from the clean slab and the free adsorbate.", "series": ["Core levels of the products of the adsorption of fluorinating gases on Ru(0001), with a quarter layer of O in hcp hollows (2×2), changing the gas", "Core levels of the products of the adsorption of the compounds MF3 on Ru(0001), with a quarter layer of O in hcp hollows (2×2), changing the central atom M", "Core levels of the products of the adsorption of NF3 on metals with adsorbed O, changing the metal, with its usual cover of O", "Core levels of the products of the adsorption of NF3 on the metals, nitrides and oxides that meet in selective deposition, changing the surface", "Core levels of the products of the adsorption of NF3 on Ru(0001), changing how the surface is ended"], "slab": "The slab was cut from the bulk crystal, with 4 atomic layers. The lowest 2 are held at the bulk's places. Here its cell has 64 Ru, 4 O, N and 3 F in all, on 1.01 nm², which makes 0.99 of the added species per nm².", "definition": "A binding energy is the energy that takes one electron out of that atom's core shell, with the other electrons relaxed and the nuclei held, as in the main line of an X-ray photoelectron spectrum (XPS). It counts from the Fermi level. For a shift from a gas, the clean face's work function is added. A shift is this line less the other, so that a positive one is a higher binding energy. Its initial-state part is the change in the depth of the shell's Kohn–Sham level without a hole, and its final-state part is the rest, which is negative where the hole is better screened. Satellites, multiplets and vibrations are left out.", "method": "Plane-wave PAW DFT in VASP 6.6.1, in r²SCAN, RPBE and PBEsol, all on that one structure, with a cutoff of 450 eV, real-space projectors, Gaussian smearing of 0.15 eV, a shifted 3×3 mesh, and the Coulomb kernel cut off across the vacuum. The PAW files are Ru, O, N_GW and F. Each energy is the difference of two self-consistent total energies, with and without the hole (ΔSCF). The hole is spherical and has no spin, and the rest of the core is frozen. The runs have no spin. The electron goes to the Fermi level. Our own classical correction, for a charge and its mirror image with the calculated dipole, takes out the repulsion of the hole's periodic images. Charges are Bader's, from critic2, and count the hole's own. They're only a rough guide to a shift, since a hole makes its atom's basin swell, and the border between two atoms of one element moves easily. So a species' gain of Bader electrons overstates what the hole draws from the slab, most of all where its atom is bonded to the surface. A bond here is a distance within about 0.4 Å of the sum of two covalent radii.", "scale": "The calculation gives only differences, so each functional is made to match one measured line of each element, which no shift depends on: F 1s at 694.31 eV in HF gas (as given by Beach, 1985); N 1s at 405.52 eV in NH3 gas (as given by Jana and Herbert, 2023); Ru 3d5/2 at 280 eV from the Fermi level in ruthenium (as given by the X-Ray Data Booklet).", "known_errors": "Our lab check was on faces of metals, clean and with atoms or small molecules. r²SCAN missed 19 measured shifts of the substrate's own top atoms by 0.07 eV on average, or 20% of their mean size (RPBE by 0.06 eV and PBEsol by 0.06 eV), and by 0.1 at most, and had the right sign in 15 of the 15 of 0.2 eV or more. It missed 34 binding energies by 0.20 eV on average, or 0.05% (RPBE by 0.26 eV and PBEsol by 0.27 eV), and by 0.7 at most. In a change of those from one species or surface to another it missed by 0.29 eV, or 23% of the changes' mean size. That met our own marks. It had no case like this one, with such a species on this sort of substrate, so these values' errors may be larger. On the molecules by which we chose the PAW files, r²SCAN's shifts differed on average from those of all-electron PySCF, whose whole core relaxes, by 0.03 eV for F (3%; 8 molecules; 0.01 eV in the final-state part alone), 0.04 eV for N (1%; 8 molecules; 0.02 eV in the final-state part alone) and 0.34 eV for Ru (5%; 3 molecules; 0.07 eV in the final-state part alone). In tests on Al, Cu or Ru, a line moved by 0.02 eV on average and 0.07 at most with the holes twice as far apart, at the same coverage (6 holes, in PBEsol); by 0.01 eV on average and 0.02 at most with a finer k-mesh (6 holes, in PBEsol); by 0.04 eV on average and 0.14 at most with a cutoff of 600 eV and exact projectors (6 holes, in r²SCAN). At the top of a tall species the holes' distance moved one by 0.11 eV. No thicker slab of a metal was tested. No shift of a surface species from a free molecule was checked against measurements, and such a one also has the error of the face's vacuum level. The lines are for this coverage, and include the field of the species in the other cells. In three PBEsol tests outside metals, a quarter of the coverage moved a line by 0.14 to 0.37 eV, or 14 to 27% of the species' change to the vacuum level. A line also depends on its structure: bonds 0.02 Å shorter moved one molecule's Hf 4f by 0.22 eV.", "substrate": {"about": "Its own lines are of a hole in a supercell of 96 atoms of the bulk crystal, at the slab's calculated lattice. The scales' crystals have lattices of their own, so even a pure metal's line can differ a little from the one that sets its scale.", "binding_energy_eV": {"Ru 3d5/2": {"r²SCAN": 279.99, "RPBE": 280.0, "PBEsol": 279.99}}, "clean_face's_work_function_eV": {"r²SCAN": 5.21, "RPBE": 5.02, "PBEsol": 5.3}, "work_function_with_the_species_in_r²SCAN_eV": 6.06}, "lines": [{"line": "F 1s", "atom": "F1", "which_is": "F, bonded to 3 Ru of the surface", "atoms_like_it_with_itself": 1, "bond_lengths_ang": {"surface Ru": [2.2, 2.23, 2.23]}, "height_over_the_clean_face's_outermost_heavy_atom_ang": 0.5, "binding_energy_eV": {"r²SCAN": 683.0, "RPBE": 683.05, "PBEsol": 683.19}, "shifts": [{"from": "free NF3's F bonded to N", "eV": {"r²SCAN": -6.59, "RPBE": -6.52, "PBEsol": -6.28}, "initial-state_part_in_r²SCAN_eV": -2.26, "final-state_part_in_r²SCAN_eV": -4.33}], "in_r²SCAN": {"bader_charge_without_and_with_the_hole_e": [-0.61, -0.03], "species'_gain_of_bader_electrons_with_the_hole": 0.47, "correction_for_the_hole's_images_already_included_eV": -0.01}}, {"line": "N 1s", "atom": "N2", "which_is": "N in FN, bonded to F, and to 3 Ru of the surface", "atoms_like_it_with_itself": 1, "bond_lengths_ang": {"F": [1.4], "surface Ru": [1.97, 1.98, 1.99]}, "height_over_the_clean_face's_outermost_heavy_atom_ang": 0.1, "binding_energy_eV": {"r²SCAN": 398.98, "RPBE": 399.05, "PBEsol": 399.3}, "shifts": [{"from": "free NF3's N bonded to 3 F", "eV": {"r²SCAN": -10.01, "RPBE": -9.81, "PBEsol": -9.53}, "initial-state_part_in_r²SCAN_eV": -4.3, "final-state_part_in_r²SCAN_eV": -5.71}], "in_r²SCAN": {"bader_charge_without_and_with_the_hole_e": [-0.33, -0.47], "species'_gain_of_bader_electrons_with_the_hole": 1.02, "correction_for_the_hole's_images_already_included_eV": 0.0}}, {"line": "F 1s", "atom": "F3", "which_is": "F, bonded to Ru of the surface", "atoms_like_it_with_itself": 1, "bond_lengths_ang": {"surface Ru": [1.91]}, "height_over_the_clean_face's_outermost_heavy_atom_ang": 0.7, "binding_energy_eV": {"r²SCAN": 681.93, "RPBE": 682.05, "PBEsol": 682.14}, "shifts": [{"from": "free NF3's F bonded to N", "eV": {"r²SCAN": -7.65, "RPBE": -7.52, "PBEsol": -7.33}, "initial-state_part_in_r²SCAN_eV": -3.56, "final-state_part_in_r²SCAN_eV": -4.09}], "in_r²SCAN": {"bader_charge_without_and_with_the_hole_e": [-0.58, 0.01], "species'_gain_of_bader_electrons_with_the_hole": 0.45, "correction_for_the_hole's_images_already_included_eV": -0.02}}, {"line": "F 1s", "atom": "F4", "which_is": "F in FN, bonded to N", "atoms_like_it_with_itself": 1, "bond_lengths_ang": {"N": [1.4]}, "height_over_the_clean_face's_outermost_heavy_atom_ang": 1.5, "binding_energy_eV": {"r²SCAN": 684.14, "RPBE": 684.22, "PBEsol": 684.27}, "shifts": [{"from": "free NF3's F bonded to N", "eV": {"r²SCAN": -5.45, "RPBE": -5.36, "PBEsol": -5.2}, "initial-state_part_in_r²SCAN_eV": -1.14, "final-state_part_in_r²SCAN_eV": -4.31}], "in_r²SCAN": {"bader_charge_without_and_with_the_hole_e": [-0.31, 0.12], "species'_gain_of_bader_electrons_with_the_hole": 0.79, "correction_for_the_hole's_images_already_included_eV": -0.02}}, {"line": "Ru 3d5/2", "atom": "Ru5", "which_is": "surface Ru bonded to 9 Ru, and to F of the species", "atoms_like_it_with_itself": 1, "bond_lengths_ang": {"Ru": "2.56 to 2.73", "species F": [1.91]}, "height_over_the_clean_face's_outermost_heavy_atom_ang": -1.2, "binding_energy_eV": {"r²SCAN": 280.04, "RPBE": 280.05, "PBEsol": 280.07}, "shifts": [{"from": "the substrate's own line", "eV": {"r²SCAN": 0.04, "RPBE": 0.05, "PBEsol": 0.08}, "initial-state_part_in_r²SCAN_eV": 0.12, "final-state_part_in_r²SCAN_eV": -0.08}], "in_r²SCAN": {"bader_charge_without_and_with_the_hole_e": [0.35, 0.02], "correction_for_the_hole's_images_already_included_eV": 0.0}}, {"line": "Ru 3d5/2", "atom": "Ru6", "which_is": "surface Ru bonded to O and 9 Ru, and to F of the species", "atoms_like_it_with_itself": 3, "bond_lengths_ang": {"O": [2.01], "Ru": "2.56 to 2.84", "species F": [2.23]}, "height_over_the_clean_face's_outermost_heavy_atom_ang": -1.2, "binding_energy_eV": {"r²SCAN": 280.25, "RPBE": 280.23, "PBEsol": 280.23}, "shifts": [{"from": "the substrate's own line", "eV": {"r²SCAN": 0.25, "RPBE": 0.23, "PBEsol": 0.24}, "initial-state_part_in_r²SCAN_eV": 0.31, "final-state_part_in_r²SCAN_eV": -0.06}], "in_r²SCAN": {"bader_charge_without_and_with_the_hole_e": [0.39, 0.07], "correction_for_the_hole's_images_already_included_eV": 0.0}}, {"line": "Ru 3d5/2", "atom": "Ru7", "which_is": "surface Ru bonded to O and 9 Ru, and to N of the species", "atoms_like_it_with_itself": 2, "bond_lengths_ang": {"O": [2.03], "Ru": "2.60 to 2.84", "species N": [1.98]}, "height_over_the_clean_face's_outermost_heavy_atom_ang": -1.1, "binding_energy_eV": {"r²SCAN": 280.28, "RPBE": 280.26, "PBEsol": 280.26}, "shifts": [{"from": "the substrate's own line", "eV": {"r²SCAN": 0.28, "RPBE": 0.27, "PBEsol": 0.27}, "initial-state_part_in_r²SCAN_eV": 0.32, "final-state_part_in_r²SCAN_eV": -0.04}], "in_r²SCAN": {"bader_charge_without_and_with_the_hole_e": [0.41, 0.08], "correction_for_the_hole's_images_already_included_eV": 0.0}}, {"line": "Ru 3d5/2", "atom": "Ru8", "which_is": "surface Ru bonded to 9 Ru, and to N of the species", "atoms_like_it_with_itself": 1, "bond_lengths_ang": {"Ru": "2.59 to 2.72", "species N": [1.97]}, "height_over_the_clean_face's_outermost_heavy_atom_ang": -1.2, "binding_energy_eV": {"r²SCAN": 279.67, "RPBE": 279.69, "PBEsol": 279.7}, "shifts": [{"from": "the substrate's own line", "eV": {"r²SCAN": -0.33, "RPBE": -0.3, "PBEsol": -0.29}, "initial-state_part_in_r²SCAN_eV": -0.26, "final-state_part_in_r²SCAN_eV": -0.07}], "in_r²SCAN": {"bader_charge_without_and_with_the_hole_e": [0.22, -0.1], "correction_for_the_hole's_images_already_included_eV": 0.0}}], "agreement_of_the_functionals": {"shifts_whose_sign_they_agree_on": 7, "shifts_whose_sign_they_disagree_on": 0, "other_shifts_within_0.1_eV_of_zero_in_one_or_more": 1, "their_mean_span": "0.18 eV, or 5% of the shifts' mean size"}, "clean_face's_top_atoms'_binding_energies_in_r²SCAN_eV": ["Ru bonded to O and 9 Ru, 1.1 Å deep: 280.10", "Ru bonded to 9 Ru, 1.2 Å deep: 279.49", "Ru bonded to 12 Ru, 3.2 Å deep: 280.20"], "structure": {"about": "In Å, with z along the outward normal. The atoms with lines are numbered, and the rest of the species and the slab's nearest atoms follow.", "cell_ang": [[10.788, 0.0, 0.0], [-5.394, 9.343, 0.0], [0.0, 0.0, 20.0]], "atoms": ["F1 0.00 0.00 0.00", "N2 -1.30 3.90 -0.37", "F3 -2.66 -1.55 0.21", "F4 -1.31 3.91 1.03", "Ru5 -2.71 -1.54 -1.70", "Ru6 1.28 0.78 -1.65", "Ru7 -1.40 5.48 -1.56", "Ru8 -0.02 3.16 -1.68", "Ru -2.73 3.19 -1.57", "O 2.72 1.59 -0.51", "O 0.08 6.33 -0.48", "Ru 0.01 -1.46 -1.65", "Ru -1.28 0.75 -1.65", "Ru -2.70 -3.10 -3.73", "Ru -4.07 -0.75 -3.73", "Ru -1.35 -0.76 -3.74", "Ru -0.01 1.57 -3.74", "Ru 1.32 -0.74 -3.74", "Ru 1.36 3.92 -3.73", "Ru -1.39 3.94 -3.75", "Ru -4.00 5.44 -1.65", "Ru -2.70 6.23 -3.73", "Ru -2.68 7.79 -1.72", "Ru 2.68 1.58 -3.75", "Ru -3.96 -3.91 -1.64", "Ru 2.68 3.23 -1.63", "Ru -5.41 -1.44 -1.65", "Ru -4.15 0.76 -1.65", "Ru -0.02 6.25 -3.77", "Ru -1.43 -3.94 -1.64", "O -2.76 1.49 -0.50", "Ru 4.12 0.75 -1.64"]}, "run_times": ["the ground state of a slab in VASP, in PBEsol and then RPBE and then r²SCAN (72 atoms): 1,150 s on 16 vCPUs (AMD EPYC).", "a core hole of a slab in VASP, in PBEsol and then RPBE and then r²SCAN, 8 runs (72 atoms): 1,445 to 2,413 s each on 16 vCPUs (AMD EPYC, Intel Xeon)."]}